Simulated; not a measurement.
{"formula": "GaSiTe3", "space_group": "P-31m", "property": "Seebeck coefficient against doping and temperature", "of": {"carriers": "electrons"}, "method": {"name": "Boltzmann equation at a constant relaxation time, on HSE06's bands with spin–orbit coupling, as our own script fitted them to its levels and r²SCAN's", "program": "The DFT code and BoltzTraP2 26.3.1", "known_error": "In our tests on 16 doped crystals with gaps under 1 eV in r²SCAN, it missed 66 measured coefficients by 20 μV/K in the median, and nine in ten by under 70."}, "notes": ["BoltzTraP2 interpolated the bands from 230 k-points that symmetry leaves distinct, and misses further points near the edges by about 2 meV.", "Each mass is that of one parabolic band with as many electrons and the same conductivity or Seebeck coefficient. Those are of the electrons alone, and count the undoped crystal's own among them.", "The values without an axis are for grains of all orientations side by side.", "While one sign of carrier conducts, the coefficient depends on how the relaxation time changes with energy, and not on its length. The second set of values has scattering in proportion to the density of states, which in doped crystals missed measurements by more, nearly always falling short, and sometimes had the wrong sign.", "Doping only moves the Fermi level in the static crystal's bands, which is crude at 10²¹ per cm³. Phonon drag and polarons are left out, and whether the crystal can be so doped or so heated isn't calculated.", "The remaining notes are on the crystal's structure and ground state.", "The ground state's two gaps alone don't show whether spin–orbit coupling has inverted the bands.", "With spin–orbit coupling a gap in r²SCAN+rVV10 is usually too narrow, unless the bands are inverted, so it needn't be nearer the real one than the gap without."], "caution": "Some of these results are doubtful; see the notes after them.", "values": {"net_doping_per_cm3": [1e+18, 1e+19, 1e+20, 1e+21], "seebeck_coefficient_microvolt_per_K": {"300 K": [-472, -276, -111, -28], "600 K": [-303, -364, -185, -56], "900 K": [-120, -271, -232, -80]}, "seebeck_coefficient_with_scattering_by_density_of_states_microvolt_per_K": {"300 K": [-432, -236, -72, -3], "600 K": [-99, -304, -133, -9], "900 K": [-28, -173, -171, -22]}, "seebeck_coefficient_by_axis_microvolt_per_K": {"a": {"300 K": [-475, -280, -116, -30], "600 K": [-238, -368, -191, -58], "900 K": [-73, -247, -237, -84]}, "c": {"300 K": [-466, -270, -102, -25], "600 K": [-473, -357, -174, -49], "900 K": [-268, -332, -221, -71]}}, "conductivity_over_relaxation_time_1e18_per_ohm_m_s": {"300 K": [0.076, 0.76, 7.4, 64], "600 K": [0.13, 0.75, 7.4, 62], "900 K": [0.8, 1.1, 7.1, 57]}, "conductivity_over_relaxation_time_by_axis_1e18_per_ohm_m_s": {"a": {"300 K": [0.073, 0.73, 7.4, 70], "600 K": [0.14, 0.75, 7.5, 67], "900 K": [0.91, 1.2, 7.4, 63]}, "c": {"300 K": [0.082, 0.81, 7.5, 53], "600 K": [0.11, 0.74, 7.0, 50], "900 K": [0.58, 0.94, 6.5, 46]}}, "undoped_seebeck_coefficient_microvolt_per_K": {"300 K": 79, "600 K": -37, "900 K": -94}, "undoped_seebeck_coefficient_with_scattering_by_density_of_states_microvolt_per_K": {"300 K": 471, "600 K": 147, "900 K": -8}, "undoped_seebeck_coefficient_by_axis_microvolt_per_K": {"a": {"300 K": 247, "600 K": 55, "900 K": -45}, "c": {"300 K": -687, "600 K": -403, "900 K": -252}}, "undoped_conductivity_over_relaxation_time_1e18_per_ohm_m_s": {"300 K": 0.00068, "600 K": 0.1, "900 K": 0.79}, "undoped_conductivity_over_relaxation_time_by_axis_1e18_per_ohm_m_s": {"a": {"300 K": 0.00084, "600 K": 0.13, "900 K": 0.9}, "c": {"300 K": 0.00037, "600 K": 0.063, "900 K": 0.55}}, "undoped_carriers_of_each_sign_per_cm3": {"300 K": 3800000000000000.0, "600 K": 7.1e+17, "900 K": 6.7e+18}, "fermi_level_above_the_conduction_band_bottom_eV": {"300 K": [-0.08, -0.02, 0.08, 0.36], "600 K": [-0.2, -0.09, 0.05, 0.35], "900 K": [-0.22, -0.17, 0.01, 0.33]}, "conductivity_mass_in_electron_masses": {"300 K": [0.37, 0.37, 0.38, 0.44], "600 K": [0.38, 0.38, 0.38, 0.46], "900 K": [0.4, 0.4, 0.4, 0.49]}, "seebeck_mass_in_electron_masses": {"300 K": [0.84, 0.84, 0.88, 0.94], "600 K": [0.88, 0.89, 0.91, 0.94], "900 K": [0.91, 0.91, 0.93, 0.93]}, "highest_power_factor_over_relaxation_time_1e10_W_per_m_K2_s": {"300 K": 9.3, "600 K": 28, "900 K": 48}, "doping_at_that_power_factor_per_cm3": {"300 K": 2e+20, "600 K": 2e+20, "900 K": 3e+20}, "seebeck_coefficient_at_that_power_factor_microvolt_per_K": {"300 K": -87, "600 K": -126, "900 K": -144}, "with_a_coefficient_of_at_least_100_microvolt_per_K": {"highest_power_factor_over_relaxation_time_1e10_W_per_m_K2_s": {"300 K": 9.2}, "doping_at_that_power_factor_per_cm3": {"300 K": 1e+20}, "seebeck_coefficient_at_that_power_factor_microvolt_per_K": {"300 K": -101}}, "gap_of_these_bands_eV": 0.42}, "structure": {"cell": {"a": 6.887, "c": 7.111}, "sites": [["Ga", "2c", "1/3", "2/3", 0], ["Si", "2e", 0, 0, 0.1615], ["Te", "6k", 0.3515, 0, 0.2524]], "relaxed_in": "r²SCAN+rVV10", "starting_structure": "a calculated one from the Alexandria database"}, "ground_state": {"method": "r²SCAN+rVV10", "program": "dft", "energy_above_hull_meV_per_atom": 51, "magnetic_order": "none"}, "notes_on_the_results": {"notes": ["The bands are r²SCAN's, corrected by a fit to HSE06's own levels at 37 k-points. Near the edges the fit misses a point that is left out of it by about 3 meV, on average.", "The bands have a gap of 0.42 eV, against a gap of 0.17 eV in r²SCAN with spin–orbit coupling.", "Within 0.3 eV of their bottom, the conduction bands have minima at a point near k = (0.63, −0.27, 0.32) (2 valleys), at Γ (one valley, 0.03 eV higher) and at a point near k = (0.67, −0.33, 0.3) (2 valleys, 0.09 eV higher). Here k is in the reciprocal axes of the conventional cell. Valleys with a barrier of under 15 meV between them count as one.", "The undoped crystal's own electrons and holes change the coefficient by 10 μV/K or more up to 10¹⁸ per cm³ at 600 K and up to 10¹⁹ at 900 K, and the second set's often at heavier doping and lower temperature too. Those values hang on the gap, and on giving electrons and holes the same relaxation time.", "The undoped values hang on the gap, and the coefficient above all on the assumption that electrons and holes have the same relaxation time. At 600 K the two sets disagree even in its sign, so the bands alone don't settle it. At 300 K they hold only for a perfect crystal, since a real one's defects can outnumber so few carriers.", "The highest power factor is sought among the dopings of 10¹⁷ to 10²¹ per cm³ that give the coefficient the carriers' own sign, and leave the Fermi level within 0.5 eV of the gap. At 300 K its coefficient is under 100 μV/K in size, so the carriers' own conduction of heat would leave a poor thermoelectric.", "The remaining notes are on the crystal's structure and ground state.", "In r²SCAN+rVV10, a gap as narrow as this crystal's is often half the real one, or less."]}, "run_times": {"this_property": ["r²SCAN single point, 2 runs (10 atoms): 8 s (4×4×4 k-mesh) and 12 s (150 k-points) on 4 vCPUs (AMD EPYC).", "r²SCAN single point with band energies, 4 runs (10 atoms, 96 k-points): from 10 s (bands at 21 k-points) to 18 s (bands at 63 k-points) on 4 vCPUs (AMD EPYC), summing to 63 s.", "r²SCAN+SOC single point with band energies, 7 runs (10 atoms, 81 k-points): from 12 s (bands at 7 k-points) to 41 s (bands at 113 k-points) on 16 vCPUs, summing to 2.6 min.", "Gaussian-process model of a hybrid's correction to the bands, 3 runs: 1 to 2 s each on 4 vCPUs (AMD EPYC), summing to 4 s.", "HSE06+SOC single point with band energies, 3 runs (10 atoms, 3×3×3 k-mesh, light settings): from 57 s (bands at 9 k-points) to 58 s (bands at 12 k-points) on 32 vCPUs (AMD EPYC), summing to 2.9 min.", "BoltzTraP2, band interpolation and Boltzmann transport (10 atoms, 6 bands, 230 irreducible k-points): 6 s on 4 vCPUs (AMD EPYC).", "BoltzTraP2, band interpolation and search for valleys (10 atoms, 6 bands, 230 irreducible k-points): 5 s on 4 vCPUs (AMD EPYC).", "Together these used 2.3 vCPU-hours."]}}